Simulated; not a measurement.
{"material": "Cmcm ScGe₂(010) on Fm-3m LaMg₃(100)", "family": "joints between two conductors", "design": {"substrate": "LaMg3", "film": "ScGe2", "fit": 1}, "method": "One abrupt interface between two stoichiometric slabs in vacuum, at 0 K, with the film strained to the substrate. Indices are on the axes of each space group's standard setting. Each crystal was relaxed beforehand in r²SCAN+rVV10 in VASP. The learned potential PET-MAD ranked its faces and endings, and with D3 chose the arrangement, and but for magnetic metals and some other magnets set the film's thinning and inner displacements and each slab's far face, which DFT holds as they are. r²SCAN+rVV10 in our DFT code (PAW, 480 eV, dipole correction) relaxed up to 6 Å on each side of the interface, and the same atoms of each slab alone, for up to three pairs of endings. The values are those of the pair with the highest work of separation less the cost of its two cuts, which is the potential's less what the bare slabs gain in DFT.", "check_against_measurements": {"summary": "The works were compared with published values for 30 pairs. The 6 pairs of solid elements, whose values rest on estimated surface energies, were 0.27 J/m² off (root mean square), but the 24 of a metal on a carbide, nitride or boride, mostly measured as liquid drops and then raised by 28% (the median by which the solid metals' calculated surface energies exceed their liquids' measured surface tensions), were 1.3 J/m² too high on average, and their differences hardly beat predicting none (1.15 against 1.26 J/m²). The work functions of 41 faces, nearly all of elements, were 0.31 eV off, and 0.11 eV too low on average. Works between other compounds, and the distance, are unchecked. About a fifth of the library was added after this comparison: most of its magnets, ordered alloys and semimetals, every crystal of over 24 atoms, and those with Pr, Nd or a noble gas.", "properties": {"work of separation": {"bar": "missed, with an error in a change of 1.18 J/m², against a bar of 0.45 and 1.44 for predicting no change", "least_change_taken_as_resolved": "1.45 J/m²"}, "contact potential": {"bar": "missed, with an error in a change of 0.41 eV, against a bar of 0.30 and 0.82 for predicting no change", "least_change_taken_as_resolved": "0.45 eV"}}}, "warnings": ["Nothing tests how far the two crystals would react in time, or whether this interface could be grown. Other faces, endings or oxygen contents can give very different values."], "substrate": {"formula": "LaMg3", "space_group": "Fm-3m", "lattice_lengths_A": [7.47, 7.47, 7.47], "face": "(100)", "cells_in_the_ending": 1, "outer_planes_before_relaxing": "LaMg, Mg₂ at 1.9 Å", "on_the_relaxed_bare_face": "each element's outermost atom lies at a depth of 0.0 Å for La and 0.2 Å for Mg", "bare_work_function_eV": 3.17}, "film": {"formula": "ScGe2", "space_group": "Cmcm", "lattice_lengths_A": [3.868, 14.955, 3.777], "face": "(010)", "cells_in_the_ending": 1, "outer_planes_before_relaxing": "Ge₂, Sc at 2.2 Å, Ge at 2.9 Å", "on_the_relaxed_bare_face": "each element's outermost atom lies at a depth of 0.0 Å for Ge and 2.3 Å for Sc", "note": "The lattice lengths are the unstrained crystal's, and the bare levels the strained film's.", "bare_work_function_eV": 5.13}, "fit": "2 cells of ScGe₂(010) on 1 of LaMg₃(100), with [10-1] along [011], in 27.9 Å² and 40 atoms; the film is strained by −1.1% and −3.5% in the plane and +2.3% along its normal", "values": {"work_of_separation_J_per_m2": 2.62, "shortest_distance_across_A": 2.93, "contact_potential_eV": 1.96}, "standard_errors": {}, "definitions": {"work_of_separation_J_per_m2": "The energy to part the interface into two relaxed slabs, with the film still strained.", "shortest_distance_across_A": "The shortest distance between an atom of the substrate and one of the film.", "contact_potential_eV": "The film's work function less the substrate's, on the bare faces that join."}, "search": ["the learned potential PET-MAD, with D3's dispersion, relaxed 32 placings of 4 pairs of endings, and has a work of separation of 2.51 J/m² for this one", "LaMg₃ ends, before relaxing and in one cell of its face, in LaMg, Mg₂ at 1.9 Å", "ScGe₂ ends, before relaxing and in one cell of its face, in Ge₂, Sc at 2.2 Å, Ge at 2.9 Å"], "other_endings": ["in the same DFT with LaMg₃ ending in Mg₂, LaMg at 1.9 Å, which ranks 0.29 J/m² behind: contact potential +1.76 eV and work of separation 2.32 J/m², with a bare work function of 3.38 eV for LaMg₃ and Ge–Mg nearest across (its joined cell's furthest atom, of Mg, moved 0.11 Å)", "in the same DFT with LaMg₃ ending in Mg₂, LaMg at 1.9 Å and ScGe₂ ending in Sc, Ge at 0.7 Å, Ge at 2.4 Å, which ranks 0.68 J/m² behind: contact potential −0.70 eV and work of separation 1.93 J/m², with a bare work function of 3.38 eV for LaMg₃, a bare work function of 2.68 eV for ScGe₂ and Ge–Mg nearest across (its joined cell's furthest atom, of Sc, moved 0.16 Å)"], "bonding": "shortest distance across 2.93 Å (Ge–Mg, the film's atom first); contacts within 1.17 times their covalent radii and 0.7 Å of both atoms' shortest: Ge–Mg 14.3 per nm² at 2.93–2.95 Å, Ge–La 14.3 per nm² at 3.04–3.06 Å", "structure": {"cell_A": [[5.282, 0.0, 0.0], [0.0, 5.282, 0.0], [0.0, 0.0, 43.2]], "symbols": "Mg Mg La Mg Mg Mg La Mg Mg Mg La Mg Mg Mg La Mg Sc Ge Ge Sc Ge Ge Sc Ge Ge Sc Ge Ge Sc Ge Ge Sc Ge Ge Sc Ge Ge Sc Ge Ge", "substrate_atoms": 16, "positions_from_the_learned_potential_A": [[2.64, 5.28, 7.5], [5.28, 2.64, 7.5], [2.64, 2.64, 9.47], [0.0, 5.28, 9.44], [0.0, 2.64, 11.31], [2.65, 0.0, 11.31], [0.0, 0.0, 13.13], [2.64, 2.64, 13.13], [2.64, 0.0, 14.99], [0.0, 2.64, 14.99], [2.64, 2.65, 16.87], [5.26, 5.27, 16.78], [0.0, 2.62, 18.59], [2.59, 0.01, 18.59], [5.23, 5.26, 20.5], [2.6, 2.62, 20.67], [5.22, 5.26, 35.7], [2.58, 5.26, 35.38], [1.26, 3.94, 33.58], [3.91, 3.94, 32.81], [2.59, 5.26, 30.64], [2.59, 2.62, 30.59], [1.27, 3.94, 28.39], [1.27, 1.3, 27.62], [2.59, 2.62, 25.97], [2.59, 5.26, 25.19], [3.92, 3.95, 23.0], [1.28, 3.94, 22.94], [2.58, 2.62, 35.7], [5.22, 2.62, 35.38], [3.9, 1.3, 33.58], [1.26, 1.3, 32.81], [5.23, 2.62, 30.64], [5.23, 5.26, 30.59], [3.91, 1.3, 28.39], [3.91, 3.94, 27.62], [5.23, 5.26, 25.95], [5.23, 2.62, 25.2], [1.26, 1.29, 22.99], [3.91, 1.31, 22.93]], "relaxed_positions_A": [[2.64, 5.28, 7.5], [5.28, 2.64, 7.5], [2.64, 2.64, 9.47], [0.0, 5.28, 9.44], [0.0, 2.64, 11.31], [2.65, 0.0, 11.31], [0.0, 0.0, 13.13], [2.64, 2.64, 13.13], [2.64, 0.0, 14.99], [0.0, 2.64, 14.99], [2.64, 2.64, 16.9], [5.27, 5.28, 16.79], [-0.01, 2.63, 18.67], [2.62, -0.0, 18.67], [5.25, 5.27, 20.66], [2.61, 2.63, 20.78], [5.24, 5.27, 35.79], [2.6, 5.27, 35.47], [1.28, 3.95, 33.68], [3.92, 3.94, 32.9], [2.6, 5.27, 30.73], [2.6, 2.62, 30.68], [1.28, 3.95, 28.48], [1.28, 1.31, 27.72], [2.6, 2.63, 26.1], [2.6, 5.27, 25.28], [3.92, 3.94, 23.07], [1.29, 3.94, 23.05], [2.6, 2.63, 35.79], [5.24, 2.62, 35.47], [3.92, 1.3, 33.68], [1.28, 1.3, 32.9], [5.24, 2.63, 30.73], [5.24, 5.26, 30.68], [3.92, 1.31, 28.48], [3.92, 3.95, 27.72], [5.24, 5.27, 26.02], [5.24, 2.63, 25.28], [1.29, 1.32, 23.07], [3.91, 1.32, 23.05]], "largest_force_eV_per_A": 0.028}, "run_times": ["structure search with the learned potential PET-MAD and D3 (40 atoms): 118 s on 16 vCPUs (AMD EPYC).", "r²SCAN+rVV10 relaxation of a slab in our DFT code, 6 runs (16 to 40 atoms): 23 to 152 s each on 16 vCPUs (AMD EPYC, Intel Xeon).", "r²SCAN+rVV10 single point of a slab in our DFT code, 6 runs (16 to 40 atoms): 10 to 76 s each on 16 vCPUs (AMD EPYC, Intel Xeon).", "r²SCAN+rVV10 relaxation of a slab in our DFT code (40 atoms): 315 s on 16 vCPUs (AMD EPYC).", "r²SCAN+rVV10 single point of a slab in our DFT code (40 atoms): 122 s on 16 vCPUs (AMD EPYC)."]}